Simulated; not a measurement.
{"formula": "BaBi6O4(PO4)4", "space_group": "P-1", "property": "large polarons", "method": {"name": "r²SCAN, by Fröhlich's model and Feynman's solution of it, from the band masses, the Born charges and the vibrations at Γ", "program": "dft", "known_error": "In our tests on six simple semiconductors and halides, the electrons' coupling lay within 20% of the value that follows from measurements in five (listed by Devreese, arXiv:cond-mat/0004497) and was half of it in CuCl (whose measured phonon we took from memory), and holes, edges of d or f bands and compounds of Pb, Bi or Po weren't tested."}, "notes": ["Spin–orbit coupling is left out. Where an edge is made of the levels of Bi, other than s levels, it can change that carrier's mass severalfold, and the other values change with the mass.", "Masses are in electron masses, at the polar phonons' energy from each band edge, and α is the Fröhlich coupling. The model leaves out short-range forces, which can trap a carrier whatever its α.", "Here k is in the reciprocal vectors of the cell that is given.", "The remaining notes are on the crystal's structure and ground state.", "With spin–orbit coupling a gap in r²SCAN is usually too narrow, so it needn't be nearer the real one than the gap without."], "values": {"electron_frohlich_coupling": 4.96, "electron_polaron_binding_meV": 244, "electron_polaron_mass_m_e": null, "hole_frohlich_coupling": 8.03, "hole_polaron_binding_meV": null, "hole_polaron_mass_m_e": null, "mean_longitudinal_polar_phonon_meV": 45}, "structure": {"cell": {"a": 7.075, "b": 7.676, "c": 9.205, "alpha": 107.59, "beta": 92.55, "gamma": 111.82}, "sites": [["Ba", "1a", 0, 0, 0], ["Bi", "2i", 0.2011, 0.6923, 0.6705], ["Bi", "2i", 0.3268, 0.1181, 0.5082], ["Bi", "2i", 0.4378, 0.7902, 0.0833], ["P", "2i", 0.0441, 0.2714, 0.7541], ["P", "2i", 0.3533, 0.408, 0.2632], ["O", "2i", 0.041, 0.7796, 0.4182], ["O", "2i", 0.1332, 0.8209, 0.1644], ["O", "2i", 0.1386, 0.2836, 0.2879], ["O", "2i", 0.1507, 0.5006, 0.8328], ["O", "2i", 0.1985, 0.1718, 0.7582], ["O", "2i", 0.3304, 0.902, 0.8994], ["O", "2i", 0.3634, 0.3384, 0.0897], ["O", "2i", 0.3925, 0.6314, 0.3204], ["O", "2i", 0.4411, 0.9676, 0.6326], ["O", "2i", 0.4828, 0.6243, 0.6434]], "relaxed_in": "r²SCAN", "starting_structure": "a measured one from the Crystallography Open Database"}, "ground_state": {"method": "r²SCAN", "program": "dft", "energy_above_hull_meV_per_atom": 0, "magnetic_order": "none"}, "notes_on_the_results": {"notes": ["ε∞ is 4.15 and ε₀ is 38.0, and 1/ε∞ − 1/ε₀, as a mean over directions, is 0.211. The longitudinal polar modes that screen most lie between 19 and 135 meV. One mean stands for them only roughly.", "Electrons, at Γ: the conductivity mass is 1.3, and α uses ⟨√m⟩² = 1.6. Summed over the polar modes, α is 4.96, and with a mean phonon of 46 meV the length √(ħ/2mω) is 7.1 Å. The polaron is bound by 244 meV, and its mass is 7.7. With the band's anisotropy, the coupling adds to the polaron's mass, to first order, as α = 6.69 would in a round band. By direction and band, the masses run from about 0.55 to 5.3 or more, so one mass stands for them only roughly. The polaron's mass counts as no value, since at so strong a coupling it rises steeply with any error in α, and the carrier may trap itself.", "Holes, at a point near k = (0.46, 0.17, −0.21): the conductivity mass is 4.0, and α uses ⟨√m⟩² = 4.2. Summed over the polar modes, α is 8.03, and with a mean phonon of 45 meV the length √(ħ/2mω) is 4.5 Å. The polaron is bound by 438 meV, and its mass is 200. With the band's anisotropy, the coupling adds to the polaron's mass, to first order, as α = 9.99 would in a round band. By direction and band, the masses run from about 1.8 to 19 or more, so one mass stands for them only roughly. The polaron's binding and mass count as no value, since so strongly coupled a carrier may well trap itself and hop, which a large polaron's model doesn't describe.", "Each band within 0.12 eV of an edge is calculated out to 0.4 Å⁻¹ from it, and interpolated smoothly between the calculated directions. The conductivity mass is from the carriers' mean squared speed in those bands, by Boltzmann's weights. Their kT is set to two fifths of the phonons' energy, so that a parabolic band's current would be carried at that energy.", "For the coupling and the range of masses, a band is taken as a parabola in each direction, which understates α and the polaron's mass where it flattens further out. Where it doesn't reach the phonons' energy, the parabola is fitted where it comes nearest to that, and is rough. In the coupling, a split-off band counts by its Boltzmann factor at 300 K, or is left out if it's over 0.04 eV away and flat in some direction. A polaron's mass is the conductivity mass times the factor that Feynman's whole solution gives for the ellipsoid that best fits its band.", "The remaining notes are on the crystal's structure and ground state.", "Without spin–orbit coupling, a wide gap in r²SCAN of an oxide of Bi is typically within about 10% of the measured edge of absorption."]}, "run_times": {"this_property": ["r²SCAN DFPT Γ-point phonons, permittivity and Born charges with their ground state (31 atoms, 24 k-points, further k-points of its own for the field's response): 1.9 min on 16 vCPUs (AMD EPYC).", "r²SCAN single point with band energies, 2 runs (31 atoms, 24 k-points): 42 s (bands at 189 k-points) and 62 s (bands at 392 k-points) on 16 vCPUs (AMD EPYC).", "Together these used 58 vCPU-minutes."]}}